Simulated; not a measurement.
{"formula": "Rb5InPb8", "space_group": "R-3m", "property": "relaxed structure and formation energy", "method": {"name": "r²SCAN", "program": "our DFT code", "known_error": "On alloys and other crystals with few anions or none in our tests, it missed measured formation enthalpies by 0.05 eV per atom and volumes by 1.5% on average. Its competing phases and elements may have used one too. Put on one zero, their energies agreed within 0.13 meV per atom in nine of ten, but about one magnetic run in fifty ended in another state."}, "notes": ["A learned potential took the relaxation's first steps, and DFT finished it. No distortion of lower symmetry was looked for, except any that an order of spins or orbitals brings, so the crystal may be unstable against one.", "The values with spin–orbit coupling rest on a further run, with no atom moved. All the others leave it out. In our tests on six compounds, our DFT code and VASP differed by 0.01 eV per atom on average in the coupling's effect on the formation energy.", "The hull is built from a list of measured and predicted phases of these elements, in the same method. Most of those were relaxed by a learned potential and then loosely by DFT, which in a few left the potential's cell as it was.", "Without spin–orbit coupling, which lowers free atoms of Tl, Pb, Bi and Po, the cohesive energy is too high.", "A label such as Rb1 counts that element's sites, in the structure's order.", "The formation energy is relative to bcc Rb, tetragonal In and fcc Pb.", "Our list of phases has no other structure of this formula, so none was compared.", "Without spin–orbit coupling, the gap in r²SCAN of a compound of Pb, Bi or Po can be far wider than the real one, as it is in PbTe and Bi₂Te₃."], "caution": "Some of these results are doubtful; see the notes after them.", "values": {"formation_energy_eV_per_atom": -0.318, "energy_above_hull_meV_per_atom": 0, "cohesive_energy_eV_per_atom": 2.37, "band_gap_eV": 0.3, "gap_is_direct": false, "least_direct_gap_eV": 0.33, "density_g_per_cm3": 6.48, "volume_Å3_per_atom": 40.26, "magnetic_order": "none", "formation_energy_with_spin_orbit_eV_per_atom": -0.347, "band_gap_with_spin_orbit_eV": 0.38, "least_direct_gap_with_spin_orbit_eV": 0.38, "dimensions_of_bonding": 3, "is_polar": false, "nearest_neighbours_Å": {"Pb–Pb": 3.05, "In–Pb": 3.16, "Rb–Pb": 3.68}, "neighbours": {"Rb1": "12 Pb (6 at 4.40 and 6 at 4.52 Å) and 6 Rb at 4.59 Å", "Rb2": "9 Pb (3 at 3.75 and 6 at 4.05 Å), 4 Rb (1 at 3.83 and 3 at 4.24 Å) and 3 In at 4.13 Å", "Rb3": "10 Pb (1 at 3.68, 6 at 4.02 and 3 at 4.12 Å) and 4 Rb (1 at 3.83 and 3 at 4.59 Å)", "In": "6 Pb at 3.16 Å and 6 Rb at 4.13 Å", "Pb1": "3 Pb at 3.05 Å and 7 Rb (1 at 3.68, 3 at 4.12 and 3 at 4.40 Å)", "Pb2": "5 Pb (1 at 3.05, 2 at 3.34 and 2 at 3.75 Å), 1 In at 3.16 Å and 6 Rb at 3.75 to 4.52 Å"}, "lowest_mixture_of_other_formulas": [{"formula": "Rb4Pb9", "space_group": "P2_1/m", "share_of_atoms": 0.557, "formation_energy_eV_per_atom": -0.284, "structure_is_from": "the Materials Project"}, {"formula": "RbPb", "space_group": "I4_1/acd", "share_of_atoms": 0.229, "formation_energy_eV_per_atom": -0.366, "structure_is_from": "the Materials Project"}, {"formula": "RbInPb", "space_group": "P4/nmm", "share_of_atoms": 0.214, "formation_energy_eV_per_atom": -0.304, "structure_is_from": "Alexandria"}], "energy_above_that_mixture_meV_per_atom": -11}, "structure": {"cell": {"a": 7.095, "c": 38.79}, "sites": [["Rb", "3a", 0, 0, 0], ["Rb", "6c", 0, 0, 0.181], ["Rb", "6c", 0, 0, 0.2798], ["In", "3b", 0, 0, 0.5], ["Pb", "6c", 0, 0, 0.3747], ["Pb", "18h", 0.157, 0.843, 0.5645]], "relaxed_in": "r²SCAN", "before_relaxation": {"source": "a calculated one from the Materials Cloud three-dimensional crystals database, as copied in the data set Massive Atomic Diversity", "space_group": "R-3m", "cell": {"a": 6.954, "c": 38.632}, "sites": [["Rb", "3a", 0, 0, 0], ["Rb", "6c", 0, 0, 0.1815], ["Rb", "6c", 0, 0, 0.2803], ["In", "3b", 0, 0, 0.5], ["Pb", "6c", 0, 0, 0.3743], ["Pb", "18h", 0.1601, 0.8399, 0.5647]]}}, "notes_on_the_results": {"notes": ["With a gap as narrow as this crystal's, r²SCAN can put the wrong valley lowest, as it does in Ge.", "The relaxed crystal is itself among the listed phases, one built by analogy with a form of K₅InPb₈.", "No moments survive from a start with parallel spins.", "The band gap is indirect, from the zone-boundary point k = (0, 0.5, 1) to the zone-boundary point k = (0.5, 0, 0.5). At their nearest, the two edges' k-points lie 0.24 Å⁻¹ apart. The least direct gap lies at the zone-boundary point k = (0.5, 0, 0.5). Here k is in the reciprocal axes of the conventional cell.", "Spin–orbit coupling changes the gap little, and narrows the direct gaps little on average, so the bands are taken not to be inverted by it."]}, "run_times": {"relaxation_and_ground_state": ["Our DFT code, r²SCAN single point, 2 runs (14 atoms, 25 k-points): 7 s and 16 s (spin-polarised) on 4 vCPUs (AMD EPYC).", "Our DFT code, r²SCAN relaxation, 2 runs (14 atoms): 14 s (75 k-points, 6 steps) and 15 s (32 k-points, 8 steps) on 16 vCPUs (AMD EPYC).", "Our DFT code, r²SCAN single point with band energies (14 atoms, 49 k-points, bands at 36 k-points): 13 s on 16 vCPUs (AMD EPYC).", "Our DFT code, r²SCAN single point with band energies (14 atoms, 49 k-points, bands at 10 k-points): 14 s on 4 vCPUs (AMD EPYC).", "Our DFT code, r²SCAN+SOC single point with band energies, 2 runs (14 atoms, 25 k-points): 15 s (bands at 8 k-points) and 29 s (with a search for the band edges over many further k-points) on 16 vCPUs (AMD EPYC).", "Together these used 25 vCPU-minutes."]}}